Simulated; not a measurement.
{"material": "amorphous Hf₄₉Al₄₀Zn₁₁ oxide", "nominal_atomic_percent": {"Al": 14.87, "Hf": 18.22, "O": 62.83, "Zn": 4.09}, "how_its_cells_were_made": "The learned potential PET-MAD-S 1.6 cooled 6 melts of about 99 atoms (starting temperature 4100 to 4400 K) at 90 to 96 K/ps, with its pressure corrected to DFT's, to 45% of their starting temperature, and then to 300 K in a few ps. VASP, in r²SCAN+rVV10 without spin, then relaxed each glass's atoms and volume at 0 K. Springs kept the hot anions from pairing. So fast a quench leaves more disorder than a real glass has, and the composition may really crystallise or unmix.", "cells": 6, "density": {"method": "The volume that VASP's r²SCAN+rVV10 gave after the learned potential's quench.", "known_error": "It was 4% from the measured density (root mean square) in 45 oxide glasses and dense films.", "g_per_cm3": 7.07}, "thermal_conductivity": {"method": "Calculated by the harmonic theory of Allen and Feldman, in r²SCAN+rVV10 without spin, by our plane-wave PAW DFT code. That relaxed each cell's atoms again at its volume, to 0.003 eV/Å, and found its force constants by perturbation theory, at 500 eV and Γ. They were interpolated to 4×4×4 wavevectors, with the long-ranged forces of the Born charges. A mode's diffusivity sums its couplings to the others by the heat flux, and we gave that sum's delta function a Gaussian's standard deviation of 1.3 meV, which is four spacings of the lower half of the modes. The modes have Bose–Einstein statistics, and the structure is frozen at every temperature. Anharmonicity, the long free paths of sound waves, any electrons' heat and a film's interfaces are left out.", "known_error": "It usually reads low, and it failed its check on films. For about 55 bulk oxide glasses at room temperature, it gave a median 0.8 of the measured value, and 0.65 to 1.1 for eight in ten. About a quarter of those were measured as diffusivities, which we multiplied by our own heat capacities. For 19 oxide and nitride films the median was 0.8 too, but that range was 0.5 to 1.6, and it predicted the changes between one laboratory's films no better than assuming none. In–Zn and In–Ga–Zn oxides read 0.45 to 0.75, and no oxide of Hf or Zr could be checked. Other temperatures are nearly unchecked, and the cold values can be much lower still, as Si₃N₄'s was at 100 K.", "numerical_tests": "In tests on three to fourteen oxide cells each, other k-points, a higher cutoff or HSE06 moved the value at 300 K by under 2%. Twice the atoms moved Al₂O₃'s by 2%, and SiO₂'s by −1 ± 8%. VASP's force constants, with our own sum, agreed within 3% in two cells.", "at_300_k_w_per_m_k": 0.857, "its_standard_error_over_the_cells": 0.01, "by_cell_at_300_k_w_per_m_k": {"1": 0.795, "2": 0.888, "3": 0.855, "4": 0.853, "5": 0.872, "6": 0.875}, "thermal_diffusivity_at_300_k_mm2_per_s": 0.333, "by_temperature_w_per_m_k": {"100 K": 0.37, "150 K": 0.541, "200 K": 0.678, "250 K": 0.781, "300 K": 0.857, "400 K": 0.954, "500 K": 1.01, "600 K": 1.04}}, "minimum_thermal_conductivity": {"method": "Cahill and Pohl's formula, for comparison, with the speeds of sound from Voigt's averages of VASP's r²SCAN+rVV10 elastic constants. For those a learned potential proposed how the ions follow a strain.", "known_error": "For about 75 oxides and nitrides, the value at 300 K was a median 1.0 times the measured one, and 0.7 to 1.6 for eight in ten. Such cells' Young's moduli average about a fifth under the measured ones, so the speeds are probably a tenth low.", "longitudinal_and_transverse_speeds_km_per_s": [5.41, 2.86], "at_300_k_w_per_m_k": 1.1, "at_high_temperature_w_per_m_k": 1.2}, "thermodynamics": {"method": "Our harmonic sums over the same r²SCAN+rVV10 modes of our DFT code, at constant volume.", "known_error": "They weren't checked against measurements. They leave out anharmonicity, expansion, the glass transition and the configurational entropy.", "heat_capacity_j_per_g_k": {"100 K": 0.137, "150 K": 0.213, "200 K": 0.277, "250 K": 0.326, "300 K": 0.364, "400 K": 0.413, "500 K": 0.442, "600 K": 0.459}, "vibrational_entropy_at_300_k_j_per_k_and_mole_of_atoms": 17.8, "zero_point_energy_mev_per_atom": 75.4}, "vibrations": {"method": "Our sums over the same harmonic r²SCAN+rVV10 modes and Allen–Feldman diffusivities of our DFT code, with the cells pooled. A participation ratio is 1 where all atoms share a mode's energy equally.", "known_error": "They weren't checked against measurements. In four cells of various glasses, VASP's wavenumbers agreed within about 5 cm⁻¹ (root mean square). So small a cell describes the lowest band poorly, and overstates a localised mode's participation ratio.", "columns": ["per cent of the modes", "their mean diffusivity in mm²/s", "per cent of the conductivity at 300 K", "their mean participation ratio at Γ", "per cent of the infrared intensity at Γ, by the Born charges of every cell"], "by_wavenumber_per_cm": {"0 to 100": [7.6, 0.549, 17.2, 0.18, 0.7], "100 to 200": [16.0, 0.332, 21.2, 0.26, 3.6], "200 to 300": [14.1, 0.301, 15.7, 0.39, 12.9], "300 to 400": [14.1, 0.33, 15.4, 0.4, 18.0], "400 to 500": [13.8, 0.326, 12.9, 0.37, 19.9], "500 to 600": [11.9, 0.294, 8.4, 0.33, 18.8], "600 to 700": [9.4, 0.264, 4.9, 0.29, 13.0], "700 to 800": [8.2, 0.249, 3.2, 0.24, 8.0], "800 to 900": [4.2, 0.168, 0.9, 0.11, 4.2], "900 to 1000": [0.7, 0.044, 0.0, 0.03, 0.9], "1000 to 1100": [0.1, 0.01, 0.0, 0.02, 0.1]}}, "dielectric_response": {"method": "Perturbation theory in r²SCAN+rVV10 by our DFT code, on a shifted 2×2×2 mesh, with the ions' part from the harmonic modes at Γ. One soft mode can dominate that part in a cell, so these are medians over every cell.", "known_error": "These weren't themselves checked against measurements. In 356 oxide cells both constants were a median 2% above those of a method in VASP, whose static constant erred by about 25% against measured oxides. That one was 1.6 to 1.8 times too high for five of nine films with much La or Zr, and only 0.4 to 0.6 of the four highest measured constants, those of Nb₂O₅, SrTa₂O₆, LaLuO₃ and a bismuth borate.", "electronic_dielectric_constant": 3.75, "static_dielectric_constant": 15.2, "mean_born_charges_e": {"Al": 2.95, "Hf": 4.75, "O": -2.22, "Zn": 2.17}}, "run_times": ["r²SCAN+rVV10 relaxation, perturbation theory with a field and Allen–Feldman sums in our DFT code, 6 runs (97 to 102 atoms): 548 to 644 s each on 16 vCPUs (AMD EPYC)."]}